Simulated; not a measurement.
{"formula": "CuAlAt4", "space_group": "I-4", "property": "refractive index and optical absorption", "method": {"name": "r²SCAN+rVV10 by independent particles, moved to HSE06's gap, without excitons, local fields, phonons or spin–orbit coupling", "program": "dft", "known_error": "In our tests on 54 crystals with direct gaps over 1.2 eV, it missed the refractive index measured below the gap by 3% on average, while Abbe numbers were about a quarter too high, and absorption near the edge was often only half the measured."}, "notes": ["The onsets share the error of HSE06's gap. We have no test against measurement on compounds of Po or At, and in our tests on 56 of Tl, Pb or Bi, HSE06 without spin–orbit coupling missed the measured gap by 0.5 eV on average, and was usually too wide.", "The remaining notes are on the crystal's structure and ground state.", "Nearly all the compounds of At from which the hull is built are copies of like elements' compounds, so a missing competing phase is likelier than usual.", "Spin–orbit coupling, left out unless a result names it, is strong in At. In our r²SCAN tests it raised four astatides' formation energies by 0.2 eV per At atom, lowered KAtF₄'s by as much, and narrowed the astatides' gaps by up to 0.9 eV.", "The gap in r²SCAN+rVV10 is typically 20 to 30% too narrow, by our tests.", "With spin–orbit coupling a gap in r²SCAN+rVV10 is usually too narrow, so it needn't be nearer the real one than the gap without."], "caution": "Some of these results are doubtful; see the notes after them.", "structure": {"cell": {"a": 6.267, "c": 11.75}, "sites": [["Cu", "2a", 0, 0, 0], ["Al", "2c", 0, 0.5, 0.25], ["At", "8g", 0.2555, 0.2569, 0.1228]], "relaxed_in": "r²SCAN+rVV10", "starting_structure": "a guess, made by putting other elements into another crystal's structure, with its cell estimated from like compounds, by learned potentials and a fit to DFT's volumes"}, "values": {"refractive_index_at_long_wavelengths": 2.29, "electronic_permittivity": 5.22, "refractive_index_at_589_nm": 2.43, "refractive_index_at_589_nm_by_polarisation": {"across c": 2.42, "along c": 2.46}, "birefringence_at_long_wavelengths": 0.018, "birefringence_at_589_nm": 0.036, "abbe_number": null, "onset_of_direct_absorption_at_1_per_μm_eV": 2.65, "onset_above_band_gap_eV": 0.04, "onset_of_direct_absorption_at_10_per_μm_eV": 3.38, "direct_absorption_at_589_nm_per_μm": 0, "efficiency_of_an_ideal_solar_cell_0.5_μm_thick_by_direct_absorption_percent": 9.4}, "ground_state": {"method": "r²SCAN+rVV10", "program": "dft", "energy_above_hull_meV_per_atom": 0, "magnetic_order": "none"}, "notes_on_the_results": {"notes": ["Every transition is moved up by 0.65 eV, which makes the least direct gap 2.61 eV, as in HSE06. That is also its band gap.", "The transition across r²SCAN+rVV10's least direct gap, at Γ, is allowed: its Kane energy 2|p|²/m is 5.45 eV, as a mean over polarisations (5.1 across c and 6.2 along c). That is summed over the 3 transitions within about 0.03 eV of the lowest.", "The polarisations' onsets lie close together: their spread, from where one reaches 1 per μm to where all do, is 0.02 eV.", "Up to 10 eV, the mean ε₂, smoothed by 0.1 eV, has peaks of 2.7 at 3.6 eV and 9.1 at 7.0 eV.", "The mean index rises by 0.1626 from 656 to 486 nm, for an Abbe number of 8.8, which doesn't count, since the crystal absorbs at or near those wavelengths.", "Sunlight (AM1.5G) offers 4.9 mA/cm² above the band gap of 2.61 eV, of which a film 500 nm thick on a mirror, with no reflection at its front, absorbs 4.4. With only the radiative loss of a perfect absorber with that gap, a film's efficiency would be 9.4%.", "Spin–orbit coupling, which is left out, narrows the least direct gap by 0.89 eV, and may move the onsets by as much. The absorption at 589 nm could then be much stronger. A solar cell's efficiency could be far from this one."]}, "run_times": {"this_property": ["HSE06 single point with band energies (6 atoms, 4×4×4 k-mesh, bands at 1 k-point): 46 s on 16 vCPUs (Intel Xeon).", "r²SCAN+rVV10 single point with independent-particle optics, 2 runs (6 atoms, 75 k-points): 63 s (1 k-point for the optics, 14 empty bands) and 4.8 min (40 empty bands, k·p interpolation between the k-points) on 4 vCPUs (Intel Xeon).", "Together these used 36 vCPU-minutes."]}}